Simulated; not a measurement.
{"formula": "Li2TlInTe4", "space_group": "I-4", "property": "spin–orbit splittings at the band edges", "method": {"name": "r²SCAN with spin–orbit coupling", "program": "dft", "known_error": "In our tests on 11 semiconductors with no atom heavier than tellurium, r²SCAN's split-off energies were typically 5% under the measured ones (in Carrier and Wei, arXiv:cond-mat/0403409), while its gaps are usually too narrow, and its spin splittings have had only one test against measurement (Sakano et al., arXiv:1205.3005)."}, "notes": ["The bands, and so the gap, were made self-consistent with spin–orbit coupling, with no atom moved.", "Coordinates of k are in the reciprocal axes of the conventional cell.", "The remaining notes are on the crystal's structure and ground state.", "The gap in r²SCAN+rVV10 is typically 20 to 30% too narrow, by our tests.", "With spin–orbit coupling a gap in r²SCAN+rVV10 is usually too narrow, so it needn't be nearer the real one than the gap without."], "structure": {"cell": {"a": 6.456, "c": 12.732}, "sites": [["Li", "2a", 0, 0, 0], ["Li", "2c", 0, 0.5, 0.25], ["Tl", "2b", 0, 0, 0.5], ["In", "2d", 0, 0.5, 0.75], ["Te", "8g", 0.2376, 0.2451, 0.1272]], "relaxed_in": "r²SCAN+rVV10", "starting_structure": "a calculated one from the Open Quantum Materials Database"}, "values": {"r²SCAN_gap_without_the_coupling_eV": 1.26, "r²SCAN_gap_with_the_coupling_eV": 1.03, "valence_top_at": "Γ", "conduction_bottom_at": "near k = (0.49, 0.49, 0)", "valence_split_off_energy_eV": 0.84, "valence_spin_splitting_meV": 0, "valence_spin_splitting_coefficient_α_eV_Å": 0.1, "conduction_spin_splitting_meV": 11, "conduction_spin_splitting_coefficient_α_eV_Å": 0.38}, "ground_state": {"method": "r²SCAN+rVV10", "program": "dft", "energy_above_hull_meV_per_atom": 49, "magnetic_order": "none"}, "notes_on_the_results": {"notes": ["Without the coupling, the valence edge at Γ has three levels within 62 meV. With it, the second pair of levels there lies 41 meV lower than the first, and the third 858 meV lower. That fits one threefold level which the crystal field has split, with a split-off energy of 836 meV, though the levels' orbitals weren't examined.", "Without the coupling, the conduction edge isn't a threefold level that lies clear of the other bands, so it gets no split-off energy.", "Spins at the valence edge: the band's two branches lie within 1 meV of each other. Near Γ they part by 2αk, with a linear coefficient α of 0.10 eV Å across [0 0 1] and next to nothing along it. The spins turn the opposite way to k as k goes round the point, in Dresselhaus's pattern. Their component along any one axis makes up at most 50% of their squared length, with each direction of k weighted by its splitting squared. Rashba's pattern makes up 0% of the spins' squared length, with the same weights.", "Spins at the conduction edge: the band's two branches lie 11 meV apart. The edge lies 0.014 Å⁻¹ from the zone-boundary point k = (0.5, 0.5, 0), where time reversal makes them meet, and 2.6 meV lower than the band there. Near that point they part by 2αk, with a linear coefficient α of 0.38 eV Å along [1 1 0] and 0.16 across it. The spins point towards the point or away from it, in a radial pattern, one way where k lies roughly along [0 1 0] and the other way where it lies across that. Their component along any one axis makes up at most 76% of their squared length, with each direction of k weighted by its splitting squared. The points that are equivalent to it, or nearly, have other axes, and over them all the share is 45%. Rashba's pattern makes up 13% of the spins' squared length, with the same weights."]}, "run_times": {"this_property": ["r²SCAN single point, 2 runs (8 atoms): 7 s (32 k-points) and 16 s (128 k-points) on 4 vCPUs (Intel Xeon).", "r²SCAN single point with band energies, 2 runs (8 atoms, 32 k-points): 17 s (bands at 16 k-points) and 31 s (bands at 49 k-points) on 4 vCPUs (Intel Xeon).", "r²SCAN+SOC single point with band energies (8 atoms, 32 k-points, with a search for the band edges over many further k-points): 42 s on 16 vCPUs (Intel Xeon).", "Together these used 16 vCPU-minutes."]}}